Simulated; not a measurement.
{"formula": "Na6Si3OS8", "space_group": "P2_1/c", "property": "relaxed structure and ground state", "method": {"name": "RPBE", "program": "dft", "in_general": "The crystal is relaxed with density functional theory in a plane-wave PAW code, using RPBE, a GGA functional, with spin. DFT starts from a learned potential's guess (PET-MAD or PET-OMat) where that lies near the starting structure, and from the starting structure too where the guess goes far. A few collinear magnetic orders are tried wherever a moment survives, and the relaxation keeps the starting symmetry unless such an order lowers it. All this is at 0 K, for perfectly ordered crystals, without zero-point energy, spin–orbit coupling, a Hubbard U or long-range dispersion forces."}, "values": {"volume_Å3_per_atom": 24.39, "density_g_per_cm3": 1.87, "formation_energy_eV_per_atom": -1.166, "band_gap_eV": 3.36, "least_direct_gap_eV": 3.44, "magnetic_order": "none"}, "structure": {"cell": {"a": 7.024, "b": 14.84, "c": 17.973, "beta": 110.41}, "sites": [["Na", "4e", 0.0218, 0.0808, 0.08], ["Na", "4e", 0.0756, 0.6581, 0.8635], ["Na", "4e", 0.0901, 0.1794, 0.3132], ["Na", "4e", 0.2623, 0.0619, 0.5223], ["Na", "4e", 0.3573, 0.4941, 0.2927], ["Na", "4e", 0.4669, 0.1823, 0.9844], ["Si", "4e", 0.1735, 0.6534, 0.6497], ["Si", "4e", 0.2949, 0.6409, 0.123], ["Si", "4e", 0.5082, 0.2294, 0.1808], ["O", "4e", 0.1767, 0.7374, 0.1264], ["S", "4e", 0.0896, 0.5368, 0.1258], ["S", "4e", 0.1156, 0.1297, 0.8437], ["S", "4e", 0.2369, 0.2478, 0.0839], ["S", "4e", 0.2484, 0.6689, 0.3451], ["S", "4e", 0.2722, 0.5684, 0.5762], ["S", "4e", 0.4332, 0.1415, 0.2662], ["S", "4e", 0.4025, 0.6312, 0.028], ["S", "4e", 0.4042, 0.636, 0.7703]], "relaxed_in": "RPBE", "starting_structure": "a measured one from the Crystallography Open Database", "before_relaxation": {"space_group": "P2_1/c", "cell": {"a": 6.801, "b": 14.341, "c": 17.514, "beta": 112.29}, "sites": [["Na", "4e", 0.0116, 0.0765, 0.0881], ["Na", "4e", 0.0699, 0.6512, 0.8616], ["Na", "4e", 0.1075, 0.186, 0.327], ["Na", "4e", 0.2742, 0.0625, 0.5278], ["Na", "4e", 0.3455, 0.5009, 0.2918], ["Na", "4e", 0.4573, 0.1704, 0.9873], ["Si", "4e", 0.1939, 0.6462, 0.6509], ["Si", "4e", 0.3045, 0.6436, 0.1243], ["Si", "4e", 0.4916, 0.2331, 0.1772], ["O", "4e", 0.186, 0.7423, 0.1277], ["S", "4e", 0.0889, 0.539, 0.1229], ["S", "4e", 0.0972, 0.1156, 0.8424], ["S", "4e", 0.2138, 0.2475, 0.0738], ["S", "4e", 0.2456, 0.6774, 0.3407], ["S", "4e", 0.2883, 0.5613, 0.5746], ["S", "4e", 0.4139, 0.1415, 0.2609], ["S", "4e", 0.4199, 0.6358, 0.0308], ["S", "4e", 0.4365, 0.6293, 0.7738]]}}, "measured": ["The calculation began from the structure of COD 7044187 (Wu et al., Dalton Trans., 2017, doi:10.1039/C7DT03125D)."], "notes_on_the_results": {"notes": ["Relaxed Na₆Si₃OS₈: space group P2_1/c, 72 atoms in the primitive cell, 24.39 Å³ per atom, 1.87 g/cm³", "Neighbours: Na1 has 4 S at 2.84 to 2.98 Å [NaS₄, with angles of 91 to 148°]. Na2 has 6 S at 2.91 to 3.52 Å. Na3 has 1 O at 2.62 Å and 4 S (2 at 2.87, 1 at 2.88 and 1 at 3.01 Å). Na4 and Na6 have 5 S at 2.94 to 3.06 Å [distorted NaS₅ square pyramid]. Na5 has 6 S at 2.86 to 3.03 Å [NaS₆ octahedron, angles 70 to 106°]. Si1 and Si2 have 1 O at 1.67 to 1.68 Å and 3 S at 2.10 to 2.23 Å [SiOS₃ tetrahedron, angles 104 to 118°]. Si3 has 4 S at 2.10 to 2.21 Å [SiS₄ tetrahedron, angles 105 to 116°]. O has 2 Si at 1.67 and 1.68 Å (153° apart) and 1 Na at 2.62 Å. S1 and S4 have 1 Si at 2.12 to 2.13 Å and 5 Na at 2.87 to 3.15 Å. S2 has 1 Si at 2.10 Å and 4 Na (3 at 2.86 to 2.96 and 1 at 3.52 Å). S3, S5 and S7 have 1 Si at 2.10 to 2.11 Å and 4 Na at 2.84 to 3.07 Å. S6 and S8 have 2 Si at 2.18 to 2.23 Å (107° apart) and 2 Na at 2.87 to 3.31 Å. The shortest Si–Si distance is 3.25 Å, Na–Si 3.30 Å and Na–Na 3.67 Å.", "Formation energy: −1.166 eV per atom, from bcc Na (space group Im-3m), Si (space group Fd-3m), O₂ molecules and orthorhombic S₈ (space group Fddd).", "Magnetism: no moments survive from a start with parallel spins.", "Band gap (RPBE): 3.36 eV, indirect, from the zone-boundary point k = (0.5, 0, 0) to Γ. The least direct gap is 3.44 eV, at Γ. Here k is in the reciprocal axes of the conventional cell."]}, "run_times": {"this_calculation": ["The learned potential PET-MAD, first guess at the structure, which DFT may not use (72 atoms): 26 s on 4 vCPUs (AMD EPYC).", "RPBE single point, 2 runs (72 atoms): 47 s (24 k-points) and 97 s (8 k-points, spin-polarised) on 16 vCPUs (Intel Xeon).", "RPBE relaxation (72 atoms, 8 k-points, 10 steps): 49 s on 16 vCPUs (AMD EPYC).", "RPBE single point with band energies, 2 runs (72 atoms, 6 k-points): 75 s (bands at 28 k-points) and 90 s (bands at 73 k-points) on 16 vCPUs (AMD EPYC).", "Together these used 97 vCPU-minutes."]}}